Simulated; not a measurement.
{"formula": "Ce5C2Cl9", "space_group": "P-1", "property": "band gap", "method": {"name": "HSE06, without phonons or spin–orbit coupling", "program": "dft", "known_error": "We have no test on such magnets, and in our tests on 44 magnetic insulators of 3d metals HSE06 missed the measured gap by 0.7 eV on average."}, "notes": ["The least direct gap is taken within one spin.", "Coordinates of k are in the reciprocal axes of the conventional cell.", "The remaining notes are on the crystal's structure and ground state.", "r²SCAN+U can choose the wrong magnetic order, or give one to a crystal that really has none."], "caution": "The crystal's structure or ground state is in some doubt; see the notes after the results.", "values": {"band_gap_eV": 2.43, "gap_type": "indirect, but nearly direct", "valence_top_at": "Γ", "conduction_bottom_at": "zone-boundary point k = (0.5, 0, 0)", "least_direct_gap_eV": 2.44, "least_direct_gap_at": "zone-boundary point k = (0.5, 0, 0)", "sizes_of_the_largest_moments_within_atomic_spheres_μB": {"Ce": 0.96}}, "structure": {"cell": {"a": 8.673, "b": 8.816, "c": 11.936, "alpha": 90.64, "beta": 84.64, "gamma": 120.97}, "sites": [["Ce", "2i", 0.1131, 0.2942, 0.5069], ["Ce", "2i", 0.1526, 0.7337, 0.7414], ["Ce", "2i", 0.1932, 0.3965, 0.9932], ["Ce", "2i", 0.2099, 0.1122, 0.2166], ["Ce", "2i", 0.3937, 0.6288, 0.2699], ["C", "2i", 0.1413, 0.3274, 0.3105], ["C", "2i", 0.1608, 0.3575, 0.188], ["Cl", "1a", 0, 0, 0], ["Cl", "1h", 0.5, 0.5, 0.5], ["Cl", "2i", 0.0303, 0.6586, 0.2579], ["Cl", "2i", 0.1926, 0.1053, 0.7231], ["Cl", "2i", 0.1792, 0.7197, -0.0224], ["Cl", "2i", 0.226, 0.6743, 0.5046], ["Cl", "2i", 0.2166, 0.0415, 0.4479], ["Cl", "2i", 0.4185, 0.5785, 0.7701], ["Cl", "2i", 0.4534, 0.2841, -0.0305], ["Cl", "2i", 0.4742, 0.9894, 0.2299]], "relaxed_in": "r²SCAN+U (U = 1 eV on Ce)", "starting_structure": "a calculated one from the Materials Project"}, "ground_state": {"method": "r²SCAN+U", "program": "dft", "energy_above_hull_meV_per_atom": 0, "band_gap_eV": 1.55, "magnetic_order": "ferrimagnetic", "kind_of_order_is_decided_in_this_method": false}, "notes_on_the_results": {"notes": ["Both edges belong to the majority spin.", "The remaining notes are on the crystal's structure and ground state.", "The crystal's relaxation moved far from the starting structure.", "The magnetic order is undecided, since the lowest states are too close to rank with confidence."]}, "run_times": {"this_property": ["HSE06 single point with band energies, with its SCF unconverged, 2 runs (32 atoms, 12 k-points, bands at 9 k-points, spin-polarised): 3.0 to 4.9 min each on 32 vCPUs (AMD EPYC).", "PBEsol+U single point, with its SCF unconverged, 2 runs (32 atoms, 4 k-points, spin-polarised): 9.2 to 13 min each on 16 vCPUs (AMD EPYC).", "PBEsol+U single point (32 atoms, 4 k-points, spin-polarised): 21 min on 16 vCPUs (AMD EPYC).", "PBEsol+U single point (32 atoms, 4 k-points, spin-polarised): 1.7 min on 4 vCPUs (AMD EPYC).", "PBEsol+U search for the lowest filling of the orbitals (32 atoms, 4 k-points, spin-polarised, light settings): 20 min on 16 vCPUs (AMD EPYC).", "HSE06 single point with band energies (32 atoms, 12 k-points, bands at 9 k-points, spin-polarised): 66 min on 32 vCPUs (AMD EPYC).", "Together these used 56 vCPU-hours."]}}